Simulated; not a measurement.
{"formula": "Mg3Hf2TaN6", "space_group": "C2/m", "property": "Bader charges", "method": {"name": "r²SCAN, with Bader's analysis of the density", "program": "our DFT code", "known_error": "In our tests on over 100 crystals, our DFT code's and VASP's mean charges of an element differed by 0.01 e in the median, and by about 0.3 e at most, in perchlorates, where our DFT code's match a calculation with all the electrons."}, "notes": ["Sites are numbered by element in the order of the structure's list, and are given only where an element's atoms differ by 0.05 e or more.", "A Bader charge is not an oxidation state: in a salt it's usually smaller, and in an alloy it also counts how the atoms share the space.", "Our own script averages the atoms' charges, and gives any maximum of the density on a bond between two like atoms of a non-metal or metalloid to those atoms.", "Electrons between the atoms, as in an electride, count as an atom's unless the density has a maximum there.", "The values leave out spin–orbit coupling."], "values": {"mean_charges_e": {"Mg": 1.73, "Hf": 2.31, "Ta": 2.36, "N": -2.03}, "charges_of_unlike_sites_e": {"N1": -2.02, "N2": -2.06, "N3": -2.0}, "mean_basin_volumes_Å3": {"Mg": 4.8, "Hf": 10.2, "Ta": 10.3, "N": 14.3}}, "structure": {"cell": {"a": 13.662, "b": 3.132, "c": 6.279, "beta": 103.21}, "sites": [["Mg", "2a", 0, 0, 0], ["Mg", "4i", 0.334, 0, 0.6681], ["Hf", "4i", 0.334, 0, 0.1673], ["Ta", "2c", 0, 0, 0.5], ["N", "4i", 0.1609, 0, 0.5829], ["N", "4i", 0.1681, 0, 0.0777], ["N", "4i", 0.4993, 0, 0.261]], "relaxed_in": "r²SCAN", "starting_structure": "a calculated one from the Alexandria database"}, "ground_state": {"method": "r²SCAN", "program": "our DFT code", "energy_above_hull_meV_per_atom": 50, "magnetic_order": "none"}, "notes_on_the_results": {"notes": ["The remaining notes are on the crystal's structure and ground state.", "The ground state's Fermi level lies about 1.1 eV above a gap of about 1.0 eV, with 1 electron between them for every 12 atoms."]}, "run_times": {"this_property": ["Our DFT code, r²SCAN single point with Bader charges (12 atoms, 756 k-points): 9 s on 16 vCPUs (AMD EPYC)."]}}